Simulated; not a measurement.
{"material": "Nb₃In on H-terminated diamond(111)", "family": "contacts to diamond", "design": {"semiconductor": "diamond", "face": "(111)", "contact": "Nb3In", "termination": "H"}, "name": "Nb₃In on H-terminated diamond(111)", "semiconductor": "diamond", "semiconductor_face": "(111)", "contact": "Nb3In", "contact_structure": "relaxed from COD 1538629", "contact_space_group": "Pm-3n", "spin": "none, so any magnetic order is left out", "terminating_element": "H", "segregated_element": null, "method": "Periodic cells of alternating semiconductor and contact, each with two interfaces and its own orientation of the contact, which takes the strain. The learned potential PET-MAD chose each cell's endings and arrangement. Our DFT code then relaxed all but the semiconductor's middle in r²SCAN (PAW, 480 eV). A barrier joins r²SCAN's Fermi level to the bulk's HSE06 band edges through the electrostatic potential in that middle, with spin–orbit coupling in the valence edge. It and the interface energy are means of the cell's two interfaces. The interface energy is against the bulk semiconductor and the strained contact, whose strain energy is the learned potential's, at the chemical potentials given, which are in the middle of any range that is left free, and against the pure element for any added atoms. That with no reservoir has each cell at the potentials that favour it least, of those that the two crystals allow. A relaxation has settled once its forces are under 0.12 eV/Å and the next step promises under 0.03 eV, or once they are under 0.35 eV/Å and two steps have gained under 0.03 eV.", "check_against_measurements": {"summary": "This method failed its comparison with measurements on such contacts. Against published hole barriers of 38 contacts on bare or terminated diamond, it was 0.62 eV off (root mean square), and 0.31 eV too high on average. The difference between two contacts or terminations was 0.66 eV off, which ties with the 0.67 eV of predicting none. Compounds and interface energies are unchecked. That comparison came before terminated faces were made to keep their order, and a rerun of most of those cases was no better. The calculated gap is 5.30 eV, against a measured 5.47 (as quoted by Baumann and Nemanich, Journal of Applied Physics 83, 2072, 1998). So these values are this method's, and aren't known to be a real contact's.", "properties": {}}, "notes": ["every interface is clean and at 0 K; the search lets the outer 3 to 4 Å of each crystal mix, which for a reactive metal can take up most or all of the contact, as that may be only 11 Å thick", "the search is short and can miss the lowest arrangement, and the barriers have no image lowering or band bending", "the k-mesh is shifted to leave out the zone's centre, so states at a band's very edge aren't sampled; a negative barrier means that the Fermi level lies in the band, and its size is rough", "VASP supplied the band edges' small steps from the k-mesh to the true extrema, and the spin–orbit shift", "each face has one terminating atom for each of its outer atoms, and the search favoured arrangements that keep that layer on it under the contact"], "caution": "Some of these results are doubtful; see the notes after them.", "electron_barrier_eV": 4.71, "hole_barrier_eV": 0.58, "hse06_band_gap_eV": 5.3, "interface_energy_J_per_m2": 0.71, "interface_energy_with_no_reservoir_J_per_m2": 0.73, "values_are": "means over the cells", "cells_without_a_result": 0, "barrier_standard_error_eV": 0.1, "barrier_standard_error_is": "from the 0.14 eV by which such a contact's cells usually scatter", "chemical_potentials_against_the_elements_eV": {"C": 0.0, "Nb": -0.03, "In": -0.1}, "cells": [{"contact_face": "(111)", "contact_strains_percent": [0.6, 0.6], "area_angstrom2": 49.4, "formula": "C180H18In9Nb24", "electron_barrier_eV": 4.72, "hole_barrier_eV": 0.58, "interface_energy_J_per_m2": 0.71, "k_mesh": [4, 4, 1], "largest_force_eV_per_angstrom": 0.185, "relaxation_settled": true, "thickest_mixed_layer_angstrom": 0.0, "contact_atoms": 33, "contact_atoms_over_3.6_angstrom_from_the_semiconductors": 33, "structure_from_the_learned_potential": {"lattice_angstrom": [[7.553, 0.0, 0.0], [-3.777, 6.541, 0.0], [-0.128, 2.794, 38.743]], "species": ["In", "Nb", "Nb", "Nb", "In", "Nb", "Nb", "Nb", "In", "H", "H", "H", "H", "H", "H", "H", "H", "H", "C", "C", "C", "C", "C", "C", "C", "C", "C", "C", "C", "C", "C", "C", "C", "C", "C", "C", "C", "C", "C", "C", "C", "C", "C", "C", "C", "C", "C", "C", "C", "C", "C", "C", "C", "C", "C", "C", "C", "C", "C", "C", "C", "C", "C", "C", "C", "C", "C", "C", "C", "C", "C", "C", "C", "C", "C", "C", "C", "C", "C", "C", "C", "C", "C", "C", "C", "C", "C", "C", "C", "C", "C", "C", "C", "C", "C", "C", "C", "C", "C", "C", "C", "C", "C", "C", "C", "C", "C", "C", "C", "C", "C", "C", "C", "C", "C", "C", "C", "C", "C", "C", "C", "C", "C", "C", "C", "C", "C", "C", "C", "C", "C", "C", "C", "C", "C", "C", "C", "C", "C", "C", "C", "C", "C", "C", "C", "C", "C", "C", "C", "C", "C", "C", "C", "C", "C", "C", "C", "C", "C", "C", "C", "C", "C", "C", "C", "C", "C", "C", "C", "C", "C", "C", "C", "C", "C", "C", "C", "C", "C", "C", "C", "C", "C", "C", "C", "C", "C", "C", "C", "C", "C", "C", "C", "C", "C", "C", "C", "C", "H", "H", "H", "H", "H", "H", "H", "H", "H", "In", "Nb", "Nb", "Nb", "In", "Nb", "Nb", "Nb", "In", "Nb", "Nb", "Nb", "In", "Nb", "Nb", "Nb", "In", "Nb", "Nb", "Nb", "In", "Nb", "Nb", "Nb"], "cartesian_positions_angstrom": [[6.292, 2.225, -17.516], [0.559, 4.308, -16.49], [3.407, 6.151, -16.483], [3.582, 2.758, -16.486], [2.516, 0.047, -15.641], [0.497, 2.16, -15.202], [5.356, 0.74, -15.202], [5.478, 3.78, -15.203], [2.517, 4.411, -14.284], [1.272, 2.188, -11.608], [3.78, 2.191, -11.606], [5.044, -0.01, -11.597], [7.555, -0.008, -11.607], [6.303, 2.185, -11.606], [5.034, 4.357, -11.604], [0.012, 4.358, -11.607], [2.528, -0.002, -11.607], [2.52, 4.354, -11.591], [1.267, 2.177, -10.507], [3.78, 2.179, -10.505], [5.043, -0.002, -10.495], [7.561, -0.002, -10.506], [-1.253, 6.539, -10.506], [0.004, 4.358, -10.506], [-2.514, 4.358, -10.502], [6.301, 2.179, -10.504], [2.522, 4.356, -10.489], [3.781, 0.726, -10.016], [1.266, 0.725, -10.018], [0.009, 2.904, -10.022], [5.04, 2.903, -10.018], [3.782, 5.087, -10.014], [6.304, 0.726, -10.015], [2.522, 2.901, -10.014], [1.262, 5.084, -10.015], [-1.254, 5.086, -10.021], [1.266, 0.724, -8.472], [3.778, 5.086, -8.467], [5.043, 2.908, -8.469], [0.006, 2.907, -8.476], [3.78, 0.72, -8.467], [1.264, 5.087, -8.468], [-1.256, 5.087, -8.474], [6.299, 0.724, -8.468], [2.525, 2.905, -8.466], [2.521, 5.813, -7.95], [2.523, 1.451, -7.954], [5.038, 1.453, -7.955], [0.004, 5.808, -7.955], [-1.25, 3.633, -7.957], [3.785, 3.632, -7.954], [-2.515, 5.811, -7.954], [1.264, 3.631, -7.958], [0.007, 1.454, -7.958], [2.522, 5.815, -6.413], [2.524, 1.452, -6.413], [5.039, 1.453, -6.415], [1.262, 3.633, -6.418], [0.003, 5.812, -6.415], [-2.513, 5.812, -6.415], [3.783, 3.633, -6.416], [-1.255, 3.632, -6.418], [0.002, 1.452, -6.418], [0.004, 4.358, -5.904], [2.522, 4.36, -5.905], [3.782, 6.539, -5.903], [5.041, 4.359, -5.899], [1.262, 2.179, -5.91], [5.038, -0.001, -5.902], [2.521, -0.003, -5.901], [3.782, 2.18, -5.9], [6.298, 2.179, -5.902], [2.52, 4.359, -4.366], [0.003, 4.359, -4.367], [1.263, 2.182, -4.372], [0.0, -0.0, -4.362], [-2.515, 4.358, -4.362], [2.515, 0.001, -4.36], [1.262, 6.538, -4.362], [-1.254, 2.18, -4.364], [3.778, 2.178, -4.36], [5.038, 2.905, -3.85], [3.78, 5.084, -3.851], [6.295, 0.727, -3.849], [0.006, 2.907, -3.849], [-1.256, 5.086, -3.852], [1.258, 0.73, -3.849], [2.521, 2.908, -3.849], [1.262, 5.082, -3.85], [3.779, 0.723, -3.852], [5.036, 2.907, -2.313], [3.777, 5.088, -2.313], [6.294, 0.727, -2.313], [0.0, 2.907, -2.313], [-1.259, 5.088, -2.313], [1.259, 0.727, -2.313], [2.518, 2.907, -2.313], [1.259, 5.088, -2.313], [3.777, 0.727, -2.313], [-1.259, 3.634, -1.799], [-2.518, 5.814, -1.799], [0.0, 1.454, -1.799], [1.259, 3.634, -1.799], [0.0, 5.814, -1.799], [2.518, 1.454, -1.799], [3.777, 3.634, -1.799], [2.518, 5.814, -1.799], [5.036, 1.454, -1.799], [-1.259, 3.634, -0.257], [-2.518, 5.814, -0.257], [0.0, 1.454, -0.257], [1.259, 3.634, -0.257], [0.0, 5.814, -0.257], [2.518, 1.454, -0.257], [3.777, 3.634, -0.257], [2.518, 5.814, -0.257], [5.036, 1.454, -0.257], [0.0, 4.361, 0.257], [-1.259, 6.541, 0.257], [1.259, 2.18, 0.257], [2.518, 4.361, 0.257], [1.259, 6.541, 0.257], [3.777, 2.18, 0.257], [5.036, 4.361, 0.257], [0.0, 0.0, 0.257], [-1.259, 2.18, 0.257], [0.0, 4.361, 1.799], [-1.259, 6.541, 1.799], [1.259, 2.18, 1.799], [2.518, 4.361, 1.799], [1.259, 6.541, 1.799], [3.777, 2.18, 1.799], [5.036, 4.361, 1.799], [0.0, 0.0, 1.799], [-1.259, 2.18, 1.799], [1.259, 5.088, 2.313], [3.777, 0.727, 2.313], [2.518, 2.907, 2.313], [3.777, 5.088, 2.313], [6.294, 0.727, 2.313], [5.036, 2.907, 2.313], [-1.259, 5.088, 2.313], [1.259, 0.727, 2.313], [0.0, 2.907, 2.313], [1.26, 5.088, 3.848], [3.78, 0.726, 3.853], [2.518, 2.907, 3.852], [3.775, 5.09, 3.849], [6.298, 0.727, 3.851], [5.038, 2.908, 3.849], [-1.261, 5.086, 3.848], [1.259, 0.725, 3.851], [0.0, 2.905, 3.85], [-2.52, 5.812, 4.365], [-1.257, 3.635, 4.366], [2.518, 1.452, 4.359], [0.0, 5.81, 4.363], [0.001, 1.452, 4.369], [2.518, 5.815, 4.364], [5.04, 1.454, 4.362], [3.779, 3.637, 4.359], [1.258, 3.636, 4.364], [-1.261, 3.631, 5.906], [-2.522, 5.816, 5.906], [3.777, 3.634, 5.9], [0.0, 1.453, 5.909], [0.001, 5.818, 5.905], [2.519, 5.813, 5.907], [2.519, 1.453, 5.898], [5.034, 1.455, 5.902], [1.259, 3.633, 5.904], [-1.261, 6.542, 6.414], [-3.778, 6.543, 6.421], [5.034, 4.361, 6.417], [1.261, 2.18, 6.42], [5.036, 0.001, 6.419], [2.518, 4.358, 6.424], [-0.001, 4.361, 6.413], [-1.26, 2.178, 6.42], [3.775, 2.182, 6.423], [2.517, 0.003, 7.958], [5.032, 4.361, 7.961], [-3.779, 6.54, 7.966], [0.002, 4.363, 7.955], [2.519, 4.362, 7.966], [1.26, 2.179, 7.963], [1.256, 6.542, 7.963], [-1.261, 2.182, 7.962], [3.777, 2.181, 7.965], [-1.26, 5.088, 8.432], [2.517, 2.908, 8.445], [3.776, 5.088, 8.454], [1.257, 0.726, 8.448], [5.035, 2.909, 8.45], [6.292, 0.728, 8.452], [3.775, 0.728, 8.447], [1.259, 5.087, 8.446], [0.0, 2.908, 8.442], [-1.265, 5.089, 9.535], [2.519, 2.909, 9.544], [5.04, 2.918, 9.551], [1.256, 0.715, 9.549], [3.786, 5.092, 9.555], [6.295, 0.724, 9.554], [3.774, 0.719, 9.549], [1.257, 5.092, 9.547], [-0.005, 2.912, 9.544], [-1.39, 5.026, 12.329], [3.195, 5.636, 13.278], [4.41, 0.734, 13.28], [-0.442, 2.134, 13.276], [2.391, 2.833, 13.763], [0.562, 5.122, 14.562], [5.287, 3.277, 14.564], [1.321, 0.11, 14.571], [6.164, 0.657, 15.59], [0.496, 2.853, 16.065], [3.35, 4.471, 16.064], [3.325, 1.193, 16.068], [-1.386, 5.017, 16.841], [0.556, 0.645, 17.718], [1.409, 5.522, 17.721], [5.206, 2.347, 17.719], [2.389, 2.838, 18.407], [4.219, 5.031, 19.101], [3.372, 0.157, 19.099], [-0.424, 3.331, 19.102], [6.167, 0.658, 19.985], [4.273, 2.826, 20.762], [1.436, 1.214, 20.764], [1.46, 4.476, 20.761]]}, "structure_relaxed_in_r2scan": {"lattice_angstrom": [[7.553, 0.0, 0.0], [-3.777, 6.541, 0.0], [-0.092, 2.765, 38.496]], "species": ["In", "Nb", "Nb", "Nb", "In", "Nb", "Nb", "Nb", "In", "H", "H", "H", "H", "H", "H", "H", "H", "H", "C", "C", "C", "C", "C", "C", "C", "C", "C", "C", "C", "C", "C", "C", "C", "C", "C", "C", "C", "C", "C", "C", "C", "C", "C", "C", "C", "C", "C", "C", "C", "C", "C", "C", "C", "C", "C", "C", "C", "C", "C", "C", "C", "C", "C", "C", "C", "C", "C", "C", "C", "C", "C", "C", "C", "C", "C", "C", "C", "C", "C", "C", "C", "C", "C", "C", "C", "C", "C", "C", "C", "C", "C", "C", "C", "C", "C", "C", "C", "C", "C", "C", "C", "C", "C", "C", "C", "C", "C", "C", "C", "C", "C", "C", "C", "C", "C", "C", "C", "C", "C", "C", "C", "C", "C", "C", "C", "C", "C", "C", "C", "C", "C", "C", "C", "C", "C", "C", "C", "C", "C", "C", "C", "C", "C", "C", "C", "C", "C", "C", "C", "C", "C", "C", "C", "C", "C", "C", "C", "C", "C", "C", "C", "C", "C", "C", "C", "C", "C", "C", "C", "C", "C", "C", "C", "C", "C", "C", "C", "C", "C", "C", "C", "C", "C", "C", "C", "C", "C", "C", "C", "C", "C", "C", "C", "C", "C", "C", "C", "C", "H", "H", "H", "H", "H", "H", "H", "H", "H", "In", "Nb", "Nb", "Nb", "In", "Nb", "Nb", "Nb", "In", "Nb", "Nb", "Nb", "In", "Nb", "Nb", "Nb", "In", "Nb", "Nb", "Nb", "In", "Nb", "Nb", "Nb"], "cartesian_positions_angstrom": [[6.3, 2.232, -17.402], [0.571, 4.302, -16.424], [3.42, 6.149, -16.435], [3.571, 2.748, -16.442], [2.503, 0.057, -15.566], [0.437, 2.144, -15.07], [5.349, 0.796, -15.099], [5.544, 3.756, -15.103], [2.543, 4.409, -14.274], [1.259, 2.182, -11.624], [3.776, 2.184, -11.619], [5.038, -0.002, -11.617], [7.551, -0.001, -11.623], [6.294, 2.181, -11.625], [5.031, 4.359, -11.62], [0.0, 4.359, -11.619], [2.517, 0.001, -11.615], [2.516, 4.362, -11.614], [1.258, 2.181, -10.518], [3.774, 2.183, -10.516], [5.037, -0.0, -10.512], [7.553, -0.0, -10.519], [-1.26, 6.542, -10.512], [-0.0, 4.359, -10.516], [-2.52, 4.36, -10.515], [6.296, 2.181, -10.52], [2.516, 4.36, -10.507], [3.777, 0.729, -10.031], [1.256, 0.729, -10.029], [0.0, 2.906, -10.029], [5.036, 2.906, -10.032], [3.775, 5.088, -10.028], [6.296, 0.729, -10.032], [2.515, 2.908, -10.024], [1.257, 5.087, -10.026], [-1.26, 5.086, -10.03], [1.258, 0.726, -8.478], [3.776, 5.088, -8.479], [5.034, 2.908, -8.483], [-0.001, 2.909, -8.479], [3.775, 0.727, -8.481], [1.257, 5.087, -8.476], [-1.26, 5.086, -8.48], [6.294, 0.727, -8.482], [2.518, 2.907, -8.475], [2.516, 5.815, -7.968], [2.516, 1.453, -7.965], [5.035, 1.455, -7.971], [-0.002, 5.815, -7.968], [-1.262, 3.633, -7.966], [3.777, 3.635, -7.965], [-2.518, 5.814, -7.966], [1.258, 3.634, -7.964], [-0.002, 1.454, -7.968], [2.518, 5.814, -6.424], [2.518, 1.454, -6.423], [5.033, 1.454, -6.427], [1.261, 3.634, -6.421], [-0.001, 5.814, -6.426], [-2.518, 5.814, -6.424], [3.775, 3.636, -6.422], [-1.26, 3.636, -6.423], [0.0, 1.452, -6.424], [0.001, 4.361, -5.912], [2.518, 4.363, -5.905], [3.776, 6.54, -5.91], [5.034, 4.362, -5.908], [1.259, 2.18, -5.91], [5.035, 0.0, -5.913], [2.518, -0.0, -5.91], [3.776, 2.182, -5.91], [6.293, 2.18, -5.916], [2.516, 4.362, -4.363], [0.001, 4.36, -4.37], [1.258, 2.18, -4.368], [-0.001, 0.002, -4.368], [-2.516, 4.36, -4.366], [2.519, 0.001, -4.368], [1.26, 6.543, -4.371], [-1.258, 2.18, -4.374], [3.777, 2.18, -4.368], [5.037, 2.905, -3.855], [3.778, 5.089, -3.855], [6.293, 0.729, -3.855], [-0.002, 2.907, -3.855], [-1.257, 5.088, -3.854], [1.259, 0.727, -3.855], [2.517, 2.906, -3.854], [1.256, 5.09, -3.854], [3.778, 0.727, -3.854], [5.036, 2.907, -2.313], [3.777, 5.088, -2.313], [6.294, 0.727, -2.313], [0.0, 2.907, -2.313], [-1.259, 5.088, -2.313], [1.259, 0.727, -2.313], [2.518, 2.907, -2.313], [1.259, 5.088, -2.313], [3.777, 0.727, -2.313], [-1.259, 3.634, -1.799], [-2.518, 5.814, -1.799], [0.0, 1.454, -1.799], [1.259, 3.634, -1.799], [0.0, 5.814, -1.799], [2.518, 1.454, -1.799], [3.777, 3.634, -1.799], [2.518, 5.814, -1.799], [5.036, 1.454, -1.799], [-1.259, 3.634, -0.257], [-2.518, 5.814, -0.257], [0.0, 1.454, -0.257], [1.259, 3.634, -0.257], [0.0, 5.814, -0.257], [2.518, 1.454, -0.257], [3.777, 3.634, -0.257], [2.518, 5.814, -0.257], [5.036, 1.454, -0.257], [0.0, 4.361, 0.257], [-1.259, 6.541, 0.257], [1.259, 2.18, 0.257], [2.518, 4.361, 0.257], [1.259, 6.541, 0.257], [3.777, 2.18, 0.257], [5.036, 4.361, 0.257], [0.0, 0.0, 0.257], [-1.259, 2.18, 0.257], [0.0, 4.361, 1.799], [-1.259, 6.541, 1.799], [1.259, 2.18, 1.799], [2.518, 4.361, 1.799], [1.259, 6.541, 1.799], [3.777, 2.18, 1.799], [5.036, 4.361, 1.799], [0.0, 0.0, 1.799], [-1.259, 2.18, 1.799], [1.259, 5.088, 2.313], [3.777, 0.727, 2.313], [2.518, 2.907, 2.313], [3.777, 5.088, 2.313], [6.294, 0.727, 2.313], [5.036, 2.907, 2.313], [-1.259, 5.088, 2.313], [1.259, 0.727, 2.313], [0.0, 2.907, 2.313], [1.26, 5.088, 3.855], [3.778, 0.725, 3.855], [2.518, 2.908, 3.855], [3.777, 5.087, 3.855], [6.294, 0.725, 3.855], [5.037, 2.906, 3.855], [-1.258, 5.088, 3.855], [1.258, 0.726, 3.854], [-0.001, 2.906, 3.855], [-2.518, 5.814, 4.369], [-1.259, 3.634, 4.368], [2.518, 1.453, 4.366], [0.001, 5.814, 4.37], [-0.001, 1.453, 4.369], [2.518, 5.814, 4.371], [5.035, 1.453, 4.37], [3.778, 3.634, 4.367], [1.258, 3.634, 4.368], [-1.258, 3.631, 5.911], [-2.52, 5.813, 5.911], [3.778, 3.635, 5.91], [0.002, 1.455, 5.912], [0.0, 5.816, 5.912], [2.519, 5.812, 5.913], [2.52, 1.452, 5.909], [5.034, 1.454, 5.913], [1.258, 3.633, 5.911], [-1.261, 6.541, 6.422], [-3.777, 6.543, 6.425], [5.037, 4.359, 6.423], [1.262, 2.18, 6.424], [5.037, 0.0, 6.425], [2.517, 4.358, 6.424], [-0.0, 4.362, 6.42], [-1.259, 2.178, 6.425], [3.775, 2.182, 6.425], [2.519, 0.002, 7.971], [5.034, 4.36, 7.972], [-3.776, 6.54, 7.974], [0.001, 4.36, 7.97], [2.52, 4.362, 7.974], [1.256, 2.18, 7.974], [1.258, 6.541, 7.974], [-1.258, 2.182, 7.975], [3.778, 2.179, 7.975], [-1.259, 5.088, 8.449], [2.517, 2.907, 8.457], [3.777, 5.088, 8.466], [1.259, 0.726, 8.46], [5.036, 2.907, 8.461], [6.294, 0.727, 8.457], [3.777, 0.726, 8.464], [1.259, 5.088, 8.46], [-0.0, 2.908, 8.464], [-1.259, 5.087, 9.555], [2.518, 2.907, 9.56], [5.036, 2.908, 9.565], [1.26, 0.725, 9.563], [3.78, 5.087, 9.571], [6.293, 0.727, 9.562], [3.777, 0.726, 9.57], [1.258, 5.088, 9.564], [-0.002, 2.91, 9.569], [-1.436, 5.031, 12.328], [3.117, 5.686, 13.168], [4.448, 0.756, 13.136], [-0.462, 2.103, 13.165], [2.384, 2.843, 13.635], [0.537, 5.14, 14.489], [5.246, 3.294, 14.502], [1.316, 0.15, 14.508], [6.14, 0.668, 15.468], [0.485, 2.836, 15.925], [3.347, 4.494, 15.909], [3.309, 1.179, 15.947], [-1.373, 5.018, 16.765], [0.548, 0.682, 17.563], [1.446, 5.489, 17.585], [5.162, 2.382, 17.555], [2.398, 2.833, 18.283], [4.247, 4.984, 19.001], [3.35, 0.176, 18.979], [-0.367, 3.283, 19.008], [6.168, 0.647, 19.8], [4.309, 2.829, 20.641], [1.448, 1.17, 20.655], [1.485, 4.485, 20.618]]}}, {"contact_face": "(111)", "contact_strains_percent": [0.6, 0.6], "area_angstrom2": 49.4, "formula": "C198H18In9Nb24", "electron_barrier_eV": 4.71, "hole_barrier_eV": 0.59, "interface_energy_J_per_m2": 0.71, "k_mesh": [4, 4, 1], "largest_force_eV_per_angstrom": 0.267, "relaxation_settled": true, "thickest_mixed_layer_angstrom": 0.0, "contact_atoms": 33, "contact_atoms_over_3.6_angstrom_from_the_semiconductors": 33, "structure_from_the_learned_potential": {"lattice_angstrom": [[7.553, 0.0, 0.0], [-3.777, 6.541, 0.0], [-1.396, 3.461, 40.801]], "species": ["In", "Nb", "Nb", "Nb", "In", "Nb", "Nb", "Nb", "In", "H", "H", "H", "H", "H", "H", "H", "H", "H", "C", "C", "C", "C", "C", "C", "C", "C", "C", "C", "C", "C", "C", "C", "C", "C", "C", "C", "C", "C", "C", "C", "C", "C", "C", "C", "C", "C", "C", "C", "C", "C", "C", "C", "C", "C", "C", "C", "C", "C", "C", "C", "C", "C", "C", "C", "C", "C", "C", "C", "C", "C", "C", "C", "C", "C", "C", "C", "C", "C", "C", "C", "C", "C", "C", "C", "C", "C", "C", "C", "C", "C", "C", "C", "C", "C", "C", "C", "C", "C", "C", "C", "C", "C", "C", "C", "C", "C", "C", "C", "C", "C", "C", "C", "C", "C", "C", "C", "C", "C", "C", "C", "C", "C", "C", "C", "C", "C", "C", "C", "C", "C", "C", "C", "C", "C", "C", "C", "C", "C", "C", "C", "C", "C", "C", "C", "C", "C", "C", "C", "C", "C", "C", "C", "C", "C", "C", "C", "C", "C", "C", "C", "C", "C", "C", "C", "C", "C", "C", "C", "C", "C", "C", "C", "C", "C", "C", "C", "C", "C", "C", "C", "C", "C", "C", "C", "C", "C", "C", "C", "C", "C", "C", "C", "C", "C", "C", "C", "C", "C", "C", "C", "C", "C", "C", "C", "C", "C", "C", "C", "C", "C", "C", "C", "C", "C", "C", "C", "H", "H", "H", "H", "H", "H", "H", "H", "H", "In", "Nb", "Nb", "Nb", "In", "Nb", "Nb", "Nb", "In", "Nb", "Nb", "Nb", "In", "Nb", "Nb", "Nb", "In", "Nb", "Nb", "Nb", "In", "Nb", "Nb", "Nb"], "cartesian_positions_angstrom": [[1.252, 2.212, -17.515], [0.358, 4.829, -16.487], [3.965, 1.675, -16.486], [6.988, 0.13, -16.48], [5.033, 4.39, -15.642], [2.195, 3.7, -15.209], [-0.501, 2.281, -15.201], [2.07, 0.658, -15.2], [5.028, 0.037, -14.278], [3.778, 2.182, -11.608], [1.255, 2.183, -11.612], [0.018, 4.378, -11.608], [6.294, 2.183, -11.61], [-1.251, 6.547, -11.608], [7.557, 0.007, -11.605], [-2.508, 4.37, -11.609], [2.511, 4.381, -11.61], [1.253, 6.555, -11.602], [3.776, 2.183, -10.507], [0.002, 4.365, -10.508], [1.26, 2.182, -10.51], [6.294, 2.187, -10.508], [-2.516, 4.367, -10.508], [-1.261, 6.548, -10.506], [0.0, 0.005, -10.504], [2.521, 4.365, -10.508], [1.257, 6.548, -10.5], [1.263, 5.092, -10.019], [2.518, 2.911, -10.02], [3.778, 5.093, -10.018], [0.002, 2.91, -10.022], [1.257, 0.73, -10.017], [3.775, 0.73, -10.015], [6.294, 0.733, -10.018], [-1.257, 5.094, -10.022], [5.036, 2.912, -10.021], [1.256, 5.095, -8.472], [3.774, 5.087, -8.472], [3.777, 0.732, -8.47], [6.294, 0.73, -8.473], [0.002, 2.913, -8.476], [-1.262, 5.09, -8.474], [1.256, 0.729, -8.469], [2.513, 2.914, -8.474], [5.035, 2.909, -8.474], [2.517, 5.819, -7.958], [-0.004, 5.821, -7.962], [-0.003, 1.461, -7.961], [5.035, 1.456, -7.956], [3.777, 3.634, -7.956], [-2.522, 5.815, -7.957], [1.254, 3.644, -7.957], [2.517, 1.457, -7.959], [-1.259, 3.636, -7.962], [2.521, 5.814, -6.416], [0.001, 5.814, -6.42], [1.26, 3.633, -6.419], [3.778, 3.634, -6.417], [5.042, 1.454, -6.415], [2.523, 1.454, -6.417], [0.006, 1.453, -6.414], [-1.257, 3.632, -6.421], [-2.515, 5.814, -6.417], [1.259, 6.54, -5.911], [1.267, 2.183, -5.907], [-2.514, 4.36, -5.91], [2.517, 4.358, -5.907], [6.298, 2.183, -5.905], [3.783, 2.181, -5.908], [7.558, -0.004, -5.908], [0.001, 4.36, -5.911], [2.52, -0.0, -5.907], [5.039, -0.001, -4.37], [1.264, 2.178, -4.369], [-1.252, 2.176, -4.369], [5.039, 4.358, -4.367], [3.784, 2.178, -4.369], [2.522, 4.357, -4.368], [0.004, 4.36, -4.37], [7.562, -0.002, -4.372], [2.524, -0.003, -4.366], [5.043, 2.904, -3.852], [3.78, 5.087, -3.853], [6.302, 0.722, -3.858], [0.004, 2.907, -3.856], [-1.254, 5.086, -3.858], [1.267, 0.723, -3.856], [2.525, 2.903, -3.85], [1.262, 5.086, -3.856], [3.779, 0.725, -3.856], [5.036, 2.907, -2.313], [3.777, 5.088, -2.313], [6.294, 0.727, -2.313], [0.0, 2.907, -2.313], [-1.259, 5.088, -2.313], [1.259, 0.727, -2.313], [2.518, 2.907, -2.313], [1.259, 5.088, -2.313], [3.777, 0.727, -2.313], [-1.259, 3.634, -1.799], [-2.518, 5.814, -1.799], [0.0, 1.454, -1.799], [1.259, 3.634, -1.799], [0.0, 5.814, -1.799], [2.518, 1.454, -1.799], [3.777, 3.634, -1.799], [2.518, 5.814, -1.799], [5.036, 1.454, -1.799], [-1.259, 3.634, -0.257], [-2.518, 5.814, -0.257], [0.0, 1.454, -0.257], [1.259, 3.634, -0.257], [0.0, 5.814, -0.257], [2.518, 1.454, -0.257], [3.777, 3.634, -0.257], [2.518, 5.814, -0.257], [5.036, 1.454, -0.257], [0.0, 4.361, 0.257], [-1.259, 6.541, 0.257], [1.259, 2.18, 0.257], [2.518, 4.361, 0.257], [1.259, 6.541, 0.257], [3.777, 2.18, 0.257], [5.036, 4.361, 0.257], [0.0, 0.0, 0.257], [-1.259, 2.18, 0.257], [0.0, 4.361, 1.799], [-1.259, 6.541, 1.799], [1.259, 2.18, 1.799], [2.518, 4.361, 1.799], [1.259, 6.541, 1.799], [3.777, 2.18, 1.799], [5.036, 4.361, 1.799], [0.0, 0.0, 1.799], [-1.259, 2.18, 1.799], [1.259, 5.088, 2.313], [3.777, 0.727, 2.313], [2.518, 2.907, 2.313], [3.777, 5.088, 2.313], [6.294, 0.727, 2.313], [5.036, 2.907, 2.313], [-1.259, 5.088, 2.313], [1.259, 0.727, 2.313], [0.0, 2.907, 2.313], [1.257, 5.092, 3.853], [3.775, 0.73, 3.854], [2.516, 2.91, 3.854], [3.775, 5.089, 3.858], [6.293, 0.729, 3.854], [5.034, 2.909, 3.859], [-1.26, 5.088, 3.857], [1.257, 0.73, 3.853], [-0.002, 2.91, 3.852], [2.516, 5.817, 4.367], [-0.001, 5.818, 4.364], [-1.26, 3.635, 4.368], [5.034, 1.455, 4.367], [3.775, 3.636, 4.368], [-0.002, 1.456, 4.369], [-2.518, 5.817, 4.37], [2.516, 1.456, 4.368], [1.257, 3.638, 4.368], [2.516, 5.814, 5.907], [-0.0, 5.817, 5.907], [5.031, 1.453, 5.907], [-0.002, 1.454, 5.907], [-1.259, 3.634, 5.907], [3.775, 3.634, 5.906], [-2.521, 5.815, 5.906], [2.518, 1.454, 5.907], [1.256, 3.636, 5.907], [1.258, 2.181, 6.421], [2.517, 4.36, 6.421], [3.775, 2.183, 6.42], [-1.265, 6.542, 6.419], [3.776, 6.542, 6.418], [-2.519, 4.362, 6.417], [6.29, 2.179, 6.419], [1.261, 6.543, 6.419], [-0.002, 4.361, 6.42], [1.257, 2.179, 7.963], [2.517, 4.36, 7.964], [3.775, 2.179, 7.963], [-1.26, 6.541, 7.96], [-0.004, 4.36, 7.959], [-0.001, -0.002, 7.959], [1.258, 6.538, 7.959], [6.292, 2.179, 7.961], [5.033, 4.358, 7.963], [3.775, 5.088, 8.475], [-1.261, 5.087, 8.471], [-0.002, 2.908, 8.477], [3.776, 0.724, 8.472], [2.516, 2.906, 8.479], [5.034, 2.904, 8.475], [1.256, 5.085, 8.474], [6.294, 0.724, 8.474], [1.258, 0.725, 8.478], [-1.264, 5.089, 10.016], [3.775, 5.087, 10.022], [3.776, 0.725, 10.018], [-0.005, 2.909, 10.021], [5.036, 2.908, 10.022], [1.256, 5.087, 10.019], [6.292, 0.727, 10.02], [2.514, 2.91, 10.025], [1.258, 0.728, 10.022], [-0.004, 5.814, 10.501], [2.515, 5.814, 10.507], [-1.262, 3.638, 10.508], [-2.52, 5.815, 10.508], [2.52, 1.455, 10.506], [-0.002, 1.455, 10.506], [1.254, 3.634, 10.509], [5.032, 1.454, 10.507], [3.777, 3.632, 10.509], [2.51, 5.812, 11.608], [-0.002, 5.814, 11.603], [-2.513, 5.81, 11.608], [-1.264, 3.648, 11.609], [2.53, 1.452, 11.607], [-0.003, 1.455, 11.604], [1.253, 3.643, 11.609], [5.026, 1.454, 11.608], [3.782, 3.63, 11.61], [-0.138, 5.687, 14.39], [2.827, 5.046, 15.334], [5.386, 3.413, 15.338], [2.682, 2.012, 15.342], [-0.146, 1.309, 15.82], [0.922, 4.036, 16.618], [-2.092, 5.566, 16.626], [4.516, 0.874, 16.631], [3.63, 3.494, 17.653], [-1.078, 2.957, 18.123], [1.748, 1.3, 18.124], [2.676, 6.223, 18.128], [-0.145, 5.67, 18.897], [4.596, 1.801, 19.775], [1.688, 3.507, 19.782], [-2.937, 5.17, 19.781], [-0.143, 1.313, 20.469], [2.672, 0.822, 21.158], [1.801, 5.663, 21.158], [-1.124, 3.995, 21.163], [3.634, 3.49, 22.042], [-2.987, 6.212, 22.821], [5.527, 1.326, 22.825], [0.812, 2.936, 22.824]]}, "structure_relaxed_in_r2scan": {"lattice_angstrom": [[7.553, 0.0, 0.0], [-3.777, 6.541, 0.0], [-1.428, 3.481, 40.571]], "species": ["In", "Nb", "Nb", "Nb", "In", "Nb", "Nb", "Nb", "In", "H", "H", "H", "H", "H", "H", "H", "H", "H", "C", "C", "C", "C", "C", "C", "C", "C", "C", "C", "C", "C", "C", "C", "C", "C", "C", "C", "C", "C", "C", "C", "C", "C", "C", "C", "C", "C", "C", "C", "C", "C", "C", "C", "C", "C", "C", "C", "C", "C", "C", "C", "C", "C", "C", "C", "C", "C", "C", "C", "C", "C", "C", "C", "C", "C", "C", "C", "C", "C", "C", "C", "C", "C", "C", "C", "C", "C", "C", "C", "C", "C", "C", "C", "C", "C", "C", "C", "C", "C", "C", "C", "C", "C", "C", "C", "C", "C", "C", "C", "C", "C", "C", "C", "C", "C", "C", "C", "C", "C", "C", "C", "C", "C", "C", "C", "C", "C", "C", "C", "C", "C", "C", "C", "C", "C", "C", "C", "C", "C", "C", "C", "C", "C", "C", "C", "C", "C", "C", "C", "C", "C", "C", "C", "C", "C", "C", "C", "C", "C", "C", "C", "C", "C", "C", "C", "C", "C", "C", "C", "C", "C", "C", "C", "C", "C", "C", "C", "C", "C", "C", "C", "C", "C", "C", "C", "C", "C", "C", "C", "C", "C", "C", "C", "C", "C", "C", "C", "C", "C", "C", "C", "C", "C", "C", "C", "C", "C", "C", "C", "C", "C", "C", "C", "C", "C", "C", "C", "H", "H", "H", "H", "H", "H", "H", "H", "H", "In", "Nb", "Nb", "Nb", "In", "Nb", "Nb", "Nb", "In", "Nb", "Nb", "Nb", "In", "Nb", "Nb", "Nb", "In", "Nb", "Nb", "Nb", "In", "Nb", "Nb", "Nb"], "cartesian_positions_angstrom": [[1.246, 2.213, -17.404], [0.35, 4.835, -16.422], [3.97, 1.689, -16.431], [6.973, 0.146, -16.411], [5.04, 4.39, -15.549], [2.19, 3.654, -15.1], [-0.452, 2.296, -15.069], [2.008, 0.696, -15.102], [5.0, 0.036, -14.256], [3.772, 2.169, -11.618], [1.254, 2.178, -11.617], [-0.018, 4.358, -11.617], [6.284, 2.183, -11.626], [-1.268, 6.545, -11.622], [7.539, 0.001, -11.618], [-2.527, 4.363, -11.622], [2.508, 4.361, -11.626], [1.254, 6.534, -11.614], [3.767, 2.182, -10.515], [-0.01, 4.362, -10.513], [1.253, 2.18, -10.512], [6.286, 2.185, -10.52], [-2.524, 4.362, -10.518], [-1.266, 6.546, -10.516], [-0.008, -0.0, -10.514], [2.51, 4.366, -10.519], [1.252, 6.544, -10.507], [1.251, 5.09, -10.027], [2.51, 2.914, -10.03], [3.77, 5.088, -10.029], [-0.008, 2.907, -10.03], [1.25, 0.727, -10.028], [3.77, 0.729, -10.026], [6.288, 0.732, -10.029], [-1.268, 5.093, -10.029], [5.027, 2.908, -10.03], [1.251, 5.09, -8.478], [3.77, 5.089, -8.48], [3.769, 0.729, -8.478], [6.286, 0.729, -8.48], [-0.008, 2.909, -8.48], [-1.266, 5.088, -8.479], [1.25, 0.729, -8.478], [2.511, 2.91, -8.48], [5.026, 2.911, -8.482], [2.51, 5.817, -7.967], [-0.008, 5.817, -7.967], [-0.01, 1.456, -7.968], [5.027, 1.458, -7.966], [3.768, 3.636, -7.966], [-2.525, 5.817, -7.968], [1.251, 3.637, -7.966], [2.51, 1.455, -7.968], [-1.267, 3.635, -7.968], [2.513, 5.813, -6.424], [-0.002, 5.814, -6.424], [1.256, 3.631, -6.422], [3.773, 3.635, -6.426], [5.031, 1.452, -6.422], [2.514, 1.451, -6.426], [-0.003, 1.453, -6.423], [-1.263, 3.634, -6.425], [-2.518, 5.814, -6.424], [1.254, 6.54, -5.908], [1.258, 2.179, -5.91], [-2.522, 4.36, -5.912], [2.514, 4.36, -5.907], [6.29, 2.182, -5.91], [3.771, 2.182, -5.912], [7.55, -0.003, -5.914], [-0.003, 4.36, -5.913], [2.516, -0.001, -5.908], [5.033, 0.0, -4.367], [1.256, 2.181, -4.37], [-1.258, 2.175, -4.369], [5.035, 4.359, -4.371], [3.782, 2.178, -4.371], [2.521, 4.355, -4.365], [0.002, 4.361, -4.37], [7.559, -0.0, -4.373], [2.519, -0.006, -4.366], [5.039, 2.906, -3.854], [3.778, 5.089, -3.854], [6.297, 0.721, -3.858], [-0.003, 2.908, -3.855], [-1.26, 5.082, -3.856], [1.263, 0.728, -3.856], [2.52, 2.9, -3.853], [1.262, 5.087, -3.857], [3.774, 0.726, -3.855], [5.036, 2.907, -2.313], [3.777, 5.088, -2.313], [6.294, 0.727, -2.313], [0.0, 2.907, -2.313], [-1.259, 5.088, -2.313], [1.259, 0.727, -2.313], [2.518, 2.907, -2.313], [1.259, 5.088, -2.313], [3.777, 0.727, -2.313], [-1.259, 3.634, -1.799], [-2.518, 5.814, -1.799], [0.0, 1.454, -1.799], [1.259, 3.634, -1.799], [0.0, 5.814, -1.799], [2.518, 1.454, -1.799], [3.777, 3.634, -1.799], [2.518, 5.814, -1.799], [5.036, 1.454, -1.799], [-1.259, 3.634, -0.257], [-2.518, 5.814, -0.257], [0.0, 1.454, -0.257], [1.259, 3.634, -0.257], [0.0, 5.814, -0.257], [2.518, 1.454, -0.257], [3.777, 3.634, -0.257], [2.518, 5.814, -0.257], [5.036, 1.454, -0.257], [0.0, 4.361, 0.257], [-1.259, 6.541, 0.257], [1.259, 2.18, 0.257], [2.518, 4.361, 0.257], [1.259, 6.541, 0.257], [3.777, 2.18, 0.257], [5.036, 4.361, 0.257], [0.0, 0.0, 0.257], [-1.259, 2.18, 0.257], [0.0, 4.361, 1.799], [-1.259, 6.541, 1.799], [1.259, 2.18, 1.799], [2.518, 4.361, 1.799], [1.259, 6.541, 1.799], [3.777, 2.18, 1.799], [5.036, 4.361, 1.799], [0.0, 0.0, 1.799], [-1.259, 2.18, 1.799], [1.259, 5.088, 2.313], [3.777, 0.727, 2.313], [2.518, 2.907, 2.313], [3.777, 5.088, 2.313], [6.294, 0.727, 2.313], [5.036, 2.907, 2.313], [-1.259, 5.088, 2.313], [1.259, 0.727, 2.313], [0.0, 2.907, 2.313], [1.26, 5.088, 3.855], [3.774, 0.727, 3.856], [2.519, 2.908, 3.856], [3.777, 5.088, 3.857], [6.297, 0.73, 3.854], [5.037, 2.905, 3.857], [-1.256, 5.09, 3.856], [1.262, 0.727, 3.854], [-0.001, 2.906, 3.853], [2.518, 5.818, 4.366], [0.003, 5.816, 4.37], [-1.258, 3.636, 4.367], [5.035, 1.451, 4.37], [3.779, 3.634, 4.369], [0.003, 1.454, 4.369], [-2.517, 5.814, 4.371], [2.518, 1.455, 4.373], [1.257, 3.635, 4.369], [2.521, 5.81, 5.908], [0.005, 5.815, 5.912], [5.036, 1.45, 5.913], [0.002, 1.453, 5.909], [-1.256, 3.628, 5.908], [3.78, 3.635, 5.911], [-2.52, 5.811, 5.912], [2.522, 1.449, 5.914], [1.259, 3.632, 5.911], [1.261, 2.178, 6.425], [2.52, 4.357, 6.426], [3.779, 2.182, 6.423], [-1.26, 6.535, 6.424], [3.777, 6.541, 6.424], [-2.513, 4.358, 6.424], [6.296, 2.177, 6.425], [1.266, 6.539, 6.425], [-0.001, 4.359, 6.425], [1.26, 2.178, 7.968], [2.518, 4.354, 7.969], [3.782, 2.174, 7.969], [-1.258, 6.535, 7.968], [0.005, 4.356, 7.969], [0.006, -0.005, 7.967], [1.261, 6.538, 7.967], [6.295, 2.173, 7.967], [5.037, 4.358, 7.969], [3.776, 5.083, 8.48], [-1.256, 5.081, 8.48], [-0.001, 2.9, 8.481], [3.778, 0.721, 8.48], [2.521, 2.9, 8.479], [5.04, 2.904, 8.48], [1.263, 5.086, 8.482], [6.299, 0.72, 8.48], [1.262, 0.726, 8.483], [-1.257, 5.084, 10.028], [3.781, 5.085, 10.03], [3.782, 0.723, 10.028], [0.006, 2.905, 10.029], [5.037, 2.905, 10.03], [1.262, 5.084, 10.03], [6.297, 0.72, 10.029], [2.52, 2.904, 10.029], [1.261, 0.723, 10.031], [0.002, 5.811, 10.511], [2.521, 5.809, 10.519], [-1.256, 3.63, 10.513], [-2.515, 5.811, 10.521], [2.522, 1.449, 10.513], [0.001, 1.451, 10.515], [1.263, 3.632, 10.519], [5.039, 1.451, 10.517], [3.778, 3.631, 10.516], [2.519, 5.809, 11.623], [-0.0, 5.809, 11.616], [-2.516, 5.81, 11.624], [-1.258, 3.629, 11.618], [2.524, 1.448, 11.618], [-0.0, 1.45, 11.618], [1.264, 3.634, 11.623], [5.036, 1.451, 11.62], [3.778, 3.631, 11.621], [-0.098, 5.664, 14.391], [2.896, 5.003, 15.249], [5.353, 3.4, 15.216], [2.707, 2.046, 15.245], [-0.14, 1.308, 15.709], [0.93, 4.01, 16.578], [-2.07, 5.553, 16.559], [4.547, 0.862, 16.57], [3.654, 3.486, 17.551], [-1.068, 2.975, 18.021], [1.753, 1.315, 18.006], [2.676, 6.205, 17.991], [-0.156, 5.678, 18.835], [4.631, 1.775, 19.634], [1.692, 3.471, 19.649], [-2.974, 5.206, 19.666], [-0.153, 1.32, 20.36], [2.616, 0.864, 21.084], [1.777, 5.71, 21.069], [-1.11, 3.975, 21.054], [3.627, 3.502, 21.884], [-3.015, 6.207, 22.698], [5.497, 1.325, 22.717], [0.795, 2.976, 22.729]]}}], "notes_on_the_results": {"notes": ["at hole barriers under 0.59 eV the Fermi level is inside r²SCAN's own valence band, whose holes may hold the barrier up"]}, "run_times": ["structure search with the learned potential PET-MAD, 2 runs (231 to 249 atoms): 1,965 to 2,008 s each on 16 vCPUs (AMD EPYC).", "r²SCAN relaxation in our DFT code, 2 runs (231 to 249 atoms): 251 to 358 s each on 16 vCPUs (AMD EPYC).", "r²SCAN single point in our DFT code, 2 runs (231 to 249 atoms): 597 to 860 s each on 16 vCPUs (AMD EPYC)."]}